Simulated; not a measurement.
{"what": "the Al 2p and O 1s XPS lines at a defect", "defect": "a vacancy of O", "place": "1.2 Å into the amorphous Al₂O₃ from interface 2, amorphous InGa₃Zn₂O₈ over amorphous Al₂O₃", "stack": "amorphous Al₂O₃ on amorphous InGa₃Zn₂O₈", "series": ["XPS lines: the O vacancy in a stack of amorphous Al₂O₃ on amorphous InGa₃Zn₂O₈, by its depth at interface 2, amorphous InGa₃Zn₂O₈ over amorphous Al₂O₃"], "model": "The clean cell has 270 atoms and is 11.0 × 11.0 Å in the plane. It repeats 14 Å of amorphous InGa₃Zn₂O₈ and 11 Å of amorphous Al₂O₃, with no vacuum. The periodic stack has 14 Å of amorphous InGa₃Zn₂O₈ and 11 Å of amorphous Al₂O₃, with two abrupt interfaces and no hydrogen. Both glasses were melted and quenched together, with walls to keep their cations from mixing, on the learned potential NEP89, and then annealed on the learned potential PET-MAD, while a restraint kept the layers from polarising along the normal. This one was chosen from 8 that r²SCAN relaxed, by their energies, gaps, built-in fields and odd coordinations. It was quenched as InGaZnO₄, and Ga then replaced half of the In, evenly in depth and on the sites with fewer neighbours. r²SCAN aged it by keeping whichever of 1022 local disturbances lowered it, and relaxed its atoms and its period at a fixed area. The glass rearranged on that replacement, with atoms moving by up to 2.2 Å, so a site may have other neighbours than in the InGaZnO₄ stack. It is one model of many possible local structures.", "method": "XPS binding energies by ΔSCF in VASP 6.6.1, with plane waves to 420 eV and PAW potentials, in the screened hybrid HSE06, the meta-GGA r²SCAN and the GGA PBEsol, each self-consistent. A binding energy is the total energy with one core electron taken from one atom, less the ground state's, with the atoms held. The valence electrons relax about the hole. The hole is spherical and has no spin, and the other core electrons are frozen, so there are no multiplets, spin–orbit splittings, satellites or widths. The structures were relaxed beforehand in our DFT code's HSE06. The runs have the one k-point (¼, ¼, ¼). The electron leaves the cell, and the hole's periodic images are removed by this study's own solution of Komsa and Pasquarello's model, with the layers' calculated optical permittivities. That leaves a lone hole at its nearest interface, with the thick layer on each side going on for ever, and with any layer of under 8.5 Å between them as it is. No layer has free carriers. The defect has the lowest form that a search found near its site, from starts that were built by rule or proposed by learned potentials. It's named as it was built, and its bonds show what it became. Only a few of the added and near atoms have a hole. Most near ones were picked for a bond to an added atom or for the largest change of their potential in our DFT code, so they aren't typical. Each charge has the spin that a search for lower electronic states found in our DFT code, and keeps it with the hole. Of the charges that stayed at the defect, those given are up to three that HSE06 has lowest as the Fermi level crosses the upper half of the gap of amorphous InGa₃Zn₂O₈, with the one at its top, and the neutral one of a bare O vacancy. None under −4 was tried, and those over +4 only for some impurities and added protons. The defect's own images are removed by that model too, with static permittivities, and its cell is lined up with the clean stack at the far atoms. The PAW files are Al_GW, Ga_d, In_d, O and Zn. VASP's warning from BRMIX comes once, as a charged cell's run starts from neutral atoms' densities, and is harmless there. Where mixing didn't settle, a run went on by direct minimisation, and any error from FEXCP is that first try's.", "known_errors": "Against measurements, this study's HSE06 values (r²SCAN's at metals) were off on average by 0.32 eV (28.4%) in 55 shifts of atoms at interfaces or defects (with the right sign in 50 of the 51 of 0.3 eV or more), 0.33 eV (12.1%) in 16 shifts between layers (with the right sign in 16 of the 16 of 0.3 eV or more) and 0.42 eV (42% of a typical shift of 1 eV) in 38 lines counted from another element's or from a metal's Fermi level. Our marks are 25% with nine right signs in ten for each of the first two groups, and 0.5 eV for the third. By those, the first misses. Without GeO₂'s values, whose miss led us to change Ge's PAW file, the first group was 0.29 eV (26.6%) off, and the first misses. 49 more measured values have no calculated one. A measured peak's assignment to a bonding is itself often inferred, and some were measured on another shell, as Ga's and Ge's 3d. Of the shifts in the first two groups, O's 12 were 0.50 eV (32.1%) off. As a test of the frozen core, HSE06's shifts between gas molecules were set against all-electron ΔSCF in PySCF: Al 2p was, on average over 2 shifts, 0.15 eV (12%) off; O 1s was, on average over 15 shifts, 0.02 eV (1%) off. In r²SCAN, a cell of twice the area moved six shifts in three clean stacks by up to 0.04 eV (4% of a shift of 1 eV), and a 4 × 4 mesh of k-points by up to 0.01. A shift between two layers includes this model's interface dipole. Its error can only be judged from the band offsets, which have the functional's own error too. Over this study's defects the size checks average 0.02, 0.03 and 0.07 eV at charges 0, ±1 and ±2 (about 9, 3 and 6% of the initial-state changes), though far-reaching forms have none. At ±3 and ±4, where few have one, the correction for the defect's images averages 0.4 eV (25%). No higher charge has one, so those are the least sure. ", "notes": ["With the defect in charge +2, Al166 lies 1.6 Å from its own site in the clean stack; O236 lies 1.3 Å from its own site in the clean stack; 12 bonds beyond the defect's own atoms have formed or broken, so the changes include a rearrangement of the stack.", "With the defect in charge 0, Al166 lies 1.5 Å from its own site in the clean stack; 7 bonds beyond the defect's own atoms have formed or broken, so the changes include a rearrangement of the stack."], "conventions": "A shift is positive where the binding energy is higher, and counts from a layer's mean line in the clean stack: Al 2p and O 1s from that of the amorphous Al₂O₃ and O 1s from that of the amorphous InGa₃Zn₂O₈. A mean line is that of the layer's regular inner atoms, with their mean initial state and the mean screening of up to three of them. A shift's initial-state part is that of the core's Kohn–Sham level in the ground state, and its final-state part is the rest, which comes from how the hole is screened. Where both layers have an element, each atom's shift counts from the layer in which it lies. No shift between the two layers is given, since this model's interface dipole is probably far from a real stack's. Each binding energy is calculated as a difference from the same line in a gas, and put on an absolute scale by the measured Al 2p at 79.33 eV in Al(C₅H₇O₂)₃ (as given in Schaaf, Lawrence Berkeley Laboratory preprint LBL-4176, 1975, on an old scale that is probably about 0.2 eV low) and O 1s at 539.9 eV in H₂O (as given in Huang, J. Chem. Theory Comput., 20, 7990, 2024). A shift uses no measured value. The valence edge of amorphous InGa₃Zn₂O₈ is its bulk's, at the layer's middle in the clean stack, in each functional's own bands, and a crystal's includes spin–orbit coupling. Its distance from this cell's last filled level is our DFT code's, with r²SCAN's for PBEsol. A measurement from the Fermi level is higher by that level's height over the edge. An IAO charge is an atom's charge in our DFT code's intrinsic atomic orbitals, in HSE06, without the hole. Atoms keep their numbers in the clean stack. A depth counts from the plane that divides two layers, which an interface's own atoms can lie on either side of. Interface 1 is amorphous InGa₃Zn₂O₈ under amorphous Al₂O₃. Interface 2 is amorphous InGa₃Zn₂O₈ over amorphous Al₂O₃. Added atoms follow the last. A change is an atom's binding energy with the defect, less its own in the clean stack. Places in Å count from the defect's centre, with z across the layers. In the model of the images the defect is three Gaussian charges of either sign, at that centre and 4 Å above and below it, which add up to its own and are fitted to the far atoms' levels.", "mean_lines_of_the_clean_stack": [{"line": "O 1s", "layer": "amorphous InGa₃Zn₂O₈", "inner_atoms": 45, "of_which_a_hole_counts_in_the_mean": 3, "shift_eV": "the zero", "O 1s binding energy from the valence edge of amorphous InGa₃Zn₂O₈, eV": {"HSE06": 528.02, "r²SCAN": 528.86, "PBEsol": 529.22}, "standard_deviation_of_their_initial_state_shifts_in_PBEsol_eV": 0.39, "slope_of_the_layer's_initial_state_shifts_along_z_in_PBEsol_eV_per_nm": 0.11, "part of the line that is screening by the other layers, in the continuum model, eV": 0.03}, {"line": "Al 2p", "layer": "amorphous Al₂O₃", "inner_atoms": 24, "of_which_a_hole_counts_in_the_mean": 3, "shift_eV": "the zero", "Al 2p binding energy on a scale that puts the mean O 1s line of the amorphous Al₂O₃ at 531 eV, eV": {"HSE06": 74.55, "r²SCAN": 74.48, "PBEsol": 74.4}, "standard_deviation_of_their_initial_state_shifts_in_PBEsol_eV": 0.3, "slope_of_the_layer's_initial_state_shifts_along_z_in_PBEsol_eV_per_nm": -0.11, "part of the line that is screening by the other layers, in the continuum model, eV": -0.05}, {"line": "O 1s", "layer": "amorphous Al₂O₃", "inner_atoms": 39, "of_which_a_hole_counts_in_the_mean": 3, "shift_eV": "the zero", "standard_deviation_of_their_initial_state_shifts_in_PBEsol_eV": 0.45, "slope_of_the_layer's_initial_state_shifts_along_z_in_PBEsol_eV_per_nm": -0.11, "part of the line that is screening by the other layers, in the continuum model, eV": -0.04}], "the_same_atoms_in_the_clean_stack": [{"atom": "Al166", "place": "1.9 Å into the amorphous Al₂O₃ from interface 2", "bonds_angstrom": {"O73": 1.713, "O139": 1.736, "O209": 1.764, "O208": 1.821}, "iao_charge": 1.34, "Al 2p shift, eV": {"HSE06": -0.78, "r²SCAN": -0.79, "PBEsol": -0.72}, "parts_of_PBEsol's_shift_eV": {"initial_state": -0.71, "final_state": -0.01}}, {"atom": "O123", "place": "3.4 Å into the amorphous Al₂O₃ from interface 2", "bonds_angstrom": {"Al175": 1.759, "Al162": 1.848, "Al142": 1.941}, "bond_angles_degrees": [98, 109, 113], "iao_charge": -0.89, "O 1s shift, eV": {"HSE06": -0.52, "r²SCAN": -0.53, "PBEsol": -0.51}, "parts_of_PBEsol's_shift_eV": {"initial_state": -0.39, "final_state": -0.12}}, {"atom": "O139", "place": "3.5 Å into the amorphous Al₂O₃ from interface 2", "bonds_angstrom": {"Al166": 1.736, "Al151": 1.852, "Al142": 1.898}, "bond_angles_degrees": [110, 121, 125], "iao_charge": -0.89, "O 1s shift, eV": {"HSE06": -0.32, "r²SCAN": -0.33, "PBEsol": -0.28}, "parts_of_PBEsol's_shift_eV": {"initial_state": -0.23, "final_state": -0.05}}, {"atom": "O236", "place": "3.8 Å into the amorphous Al₂O₃ from interface 2", "bonds_angstrom": {"Al158": 1.699, "Al151": 1.821}, "bond_angles_degrees": [158], "iao_charge": -0.94, "O 1s shift, eV": {"HSE06": -1.48, "r²SCAN": -1.46, "PBEsol": -1.4}, "parts_of_PBEsol's_shift_eV": {"initial_state": -1.08, "final_state": -0.32}}], "with_the_defect": [{"charge": "+2", "net_spin_moment_mu_B": 0, "Fermi levels at which our DFT code's HSE06 has it lowest of the charges that stayed at the defect, in eV over the valence edge of amorphous InGa₃Zn₂O₈ where that layer comes nearest, in a gap of 2.86 eV": [0.0, 2.86], "place": "1.2 Å into the amorphous Al₂O₃ from interface 2", "new_bonds_angstrom": {"Ga3–O103": 2.25, "In26–O87": 2.38, "Zn46–O136": 2.11, "O73–Al191": 2.1, "O82–Al176": 2.06, "O93–Al181": 1.82, "O123–Al166": 1.8, "Al185–O236": 1.75}, "broken_bonds_angstrom": {"Ga9–O92": 2.65, "In26–O93": 3.27, "Zn46–O77": 2.75, "O82–Al149": 2.56, "O123–Al142": 2.78, "Al146–O213": 2.73, "Al151–O236": 3.08}, "atoms_with_a_hole": [{"atom": "Al166", "which": "3.4 Å from the defect's centre", "place": "2.3 Å into the amorphous Al₂O₃ from interface 2", "bonds_angstrom": {"O209": 1.732, "O73": 1.746, "O139": 1.768, "O123": 1.799}, "iao_charge": 1.34, "Al 2p shift, eV": {"HSE06": 0.29, "r²SCAN": 0.27, "PBEsol": 0.29}, "parts_of_PBEsol's_shift_eV": {"initial_state": 0.31, "final_state": -0.02}, "change_eV": {"HSE06": 1.07, "r²SCAN": 1.06, "PBEsol": 1.01}, "parts_of_PBEsol's_change_eV": {"initial_state": 1.02, "final_state": -0.01}}, {"atom": "O123", "which": "5.1 Å from the defect's centre", "place": "3.2 Å into the amorphous Al₂O₃ from interface 2", "bonds_angstrom": {"Al166": 1.799, "Al175": 1.826, "Al162": 2.006}, "bond_angles_degrees": [102, 106, 143], "iao_charge": -0.89, "O 1s shift, eV": {"HSE06": 0.56, "r²SCAN": 0.55, "PBEsol": 0.52}, "parts_of_PBEsol's_shift_eV": {"initial_state": 0.79, "final_state": -0.27}, "change_eV": {"HSE06": 1.09, "r²SCAN": 1.08, "PBEsol": 1.03}, "parts_of_PBEsol's_change_eV": {"initial_state": 1.19, "final_state": -0.16}}, {"atom": "O139", "which": "3.2 Å from the defect's centre", "place": "3.5 Å into the amorphous Al₂O₃ from interface 2", "bonds_angstrom": {"Al166": 1.768, "Al151": 1.802, "Al142": 1.853}, "bond_angles_degrees": [104, 119, 120], "iao_charge": -0.89, "O 1s shift, eV": {"HSE06": 0.91, "r²SCAN": 0.88, "PBEsol": 0.83}, "parts_of_PBEsol's_shift_eV": {"initial_state": 0.82, "final_state": 0.01}, "change_eV": {"HSE06": 1.23, "r²SCAN": 1.2, "PBEsol": 1.12}, "parts_of_PBEsol's_change_eV": {"initial_state": 1.05, "final_state": 0.07}}, {"atom": "O236", "which": "1.6 Å from the defect's centre", "place": "2.7 Å into the amorphous Al₂O₃ from interface 2", "bonds_angstrom": {"Al158": 1.729, "Al185": 1.748}, "bond_angles_degrees": [98], "iao_charge": -0.95, "O 1s shift, eV": {"HSE06": -0.66, "r²SCAN": -0.68, "PBEsol": -0.67}, "parts_of_PBEsol's_shift_eV": {"initial_state": -0.44, "final_state": -0.23}, "change_eV": {"HSE06": 0.82, "r²SCAN": 0.78, "PBEsol": 0.73}, "parts_of_PBEsol's_change_eV": {"initial_state": 0.63, "final_state": 0.1}}], "near_atoms_angstrom": {"O236": [0.7, 0.16, -1.44], "Al185": [0.11, 1.75, -1.02], "O136": [-0.1, 2.48, 0.62], "O135": [0.02, -2.17, 1.66], "Al181": [1.71, -1.66, 1.53], "O114": [2.43, -0.02, 1.47], "O108": [-1.54, 1.92, -1.67], "Zn46": [1.68, 1.88, 1.58], "O194": [2.13, -2.16, -0.2], "Al158": [2.29, 0.62, -1.96], "O209": [-2.64, -1.57, 0.34], "O139": [-1.92, -1.2, -2.27], "O249": [1.96, 2.32, -1.39], "Al166": [-2.08, -2.46, -1.03], "Ga32": [-1.91, -1.9, 2.09], "Zn55": [-1.74, 2.47, 1.8], "O109": [-2.05, 0.91, 2.86], "O123": [-3.28, -3.37, -2.01]}, "PBEsol's initial-state changes of the near atoms' lines, with no hole, eV": {"O236 1s": 0.63, "Al185 2p": 0.13, "O136 1s": 0.85, "O135 1s": 0.54, "Al181 2p": 0.53, "O114 1s": 0.33, "O108 1s": 0.16, "Zn46 2p": 0.14, "O194 1s": 0.35, "Al158 2p": 0.41, "O209 1s": 0.46, "O139 1s": 1.05, "O249 1s": -0.09, "Al166 2p": 1.02, "Ga32 2p": 0.38, "Zn55 2p": 0.4, "O109 1s": 0.25}}, {"charge": "0", "net_spin_moment_mu_B": 0, "Fermi levels at which our DFT code's HSE06 has it lowest of the charges that stayed at the defect, in eV over the valence edge of amorphous InGa₃Zn₂O₈ where that layer comes nearest, in a gap of 2.86 eV": "none", "place": "1.2 Å into the amorphous Al₂O₃ from interface 2", "new_bonds_angstrom": {"Zn46–O136": 2.08, "O73–Al191": 2.2, "O82–Al176": 2.09, "O123–Al166": 1.8, "Al181–Al185": 2.7, "Al185–O236": 2.09}, "broken_bonds_angstrom": {"Zn46–O77": 2.87, "O82–Al149": 2.61, "O123–Al142": 2.74, "Al146–O213": 2.62}, "atoms_with_a_hole": [{"atom": "Al166", "which": "3.3 Å from the defect's centre", "place": "2.2 Å into the amorphous Al₂O₃ from interface 2", "bonds_angstrom": {"O209": 1.733, "O73": 1.747, "O139": 1.766, "O123": 1.799}, "iao_charge": 1.32, "Al 2p shift, eV": {"HSE06": -0.23, "r²SCAN": -0.23, "PBEsol": -0.19}, "parts_of_PBEsol's_shift_eV": {"initial_state": -0.11, "final_state": -0.08}, "change_eV": {"HSE06": 0.55, "r²SCAN": 0.56, "PBEsol": 0.53}, "parts_of_PBEsol's_change_eV": {"initial_state": 0.6, "final_state": -0.07}}, {"atom": "O123", "which": "5.1 Å from the defect's centre", "place": "3.2 Å into the amorphous Al₂O₃ from interface 2", "bonds_angstrom": {"Al166": 1.799, "Al175": 1.816, "Al162": 2.056}, "bond_angles_degrees": [103, 106, 144], "iao_charge": -0.89, "O 1s shift, eV": {"HSE06": 0.08, "r²SCAN": 0.08, "PBEsol": 0.07}, "parts_of_PBEsol's_shift_eV": {"initial_state": 0.39, "final_state": -0.32}, "change_eV": {"HSE06": 0.6, "r²SCAN": 0.6, "PBEsol": 0.58}, "parts_of_PBEsol's_change_eV": {"initial_state": 0.78, "final_state": -0.2}}, {"atom": "O139", "which": "3.1 Å from the defect's centre", "place": "3.4 Å into the amorphous Al₂O₃ from interface 2", "bonds_angstrom": {"Al166": 1.766, "Al142": 1.836, "Al151": 1.838}, "bond_angles_degrees": [104, 119, 125], "iao_charge": -0.89, "O 1s shift, eV": {"HSE06": 0.14, "r²SCAN": 0.13, "PBEsol": 0.13}, "parts_of_PBEsol's_shift_eV": {"initial_state": 0.23, "final_state": -0.1}, "change_eV": {"HSE06": 0.45, "r²SCAN": 0.46, "PBEsol": 0.42}, "parts_of_PBEsol's_change_eV": {"initial_state": 0.46, "final_state": -0.04}}, {"atom": "O236", "which": "2.2 Å from the defect's centre", "place": "3.4 Å into the amorphous Al₂O₃ from interface 2", "bonds_angstrom": {"Al158": 1.756, "Al151": 1.969, "Al185": 2.087}, "bond_angles_degrees": [92, 127, 138], "iao_charge": -0.9, "O 1s shift, eV": {"HSE06": -0.92, "r²SCAN": -0.89, "PBEsol": -0.81}, "parts_of_PBEsol's_shift_eV": {"initial_state": -0.07, "final_state": -0.74}, "change_eV": {"HSE06": 0.56, "r²SCAN": 0.57, "PBEsol": 0.59}, "parts_of_PBEsol's_change_eV": {"initial_state": 1.01, "final_state": -0.42}}], "near_atoms_angstrom": {"Al185": [-0.03, 1.18, -0.7], "Al181": [0.99, -0.85, 0.77], "O236": [0.63, -0.17, -2.15], "O135": [-0.05, -2.02, 1.64], "O136": [-0.26, 2.55, 0.66], "O114": [2.36, 0.1, 1.45], "O108": [-1.47, 1.76, -1.65], "O194": [2.0, -2.03, -0.25], "Zn46": [1.5, 1.9, 1.57], "O249": [1.79, 2.1, -1.35], "O139": [-1.9, -1.15, -2.17], "Al158": [2.23, 0.54, -2.16], "O209": [-2.72, -1.56, 0.38], "Al166": [-2.07, -2.43, -0.97], "Ga32": [-2.02, -1.9, 2.15], "Zn55": [-1.84, 2.46, 1.86], "Al151": [-0.51, -1.24, -3.36], "O123": [-3.26, -3.35, -1.96]}, "PBEsol's initial-state changes of the near atoms' lines, with no hole, eV": {"Al185 2p": 0.12, "Al181 2p": -0.04, "O236 1s": 1.01, "O135 1s": 0.13, "O136 1s": 0.25, "O114 1s": -0.12, "O108 1s": -0.13, "O194 1s": 0.18, "Zn46 2p": -0.18, "O249 1s": -0.33, "O139 1s": 0.46, "Al158 2p": 0.23, "O209 1s": 0.04, "Al166 2p": 0.6, "Ga32 2p": -0.04, "Zn55 2p": -0.03, "Al151 2p": 0.58}}], "agreement_of_the_functionals_on_the_changes": {"margin": 0.1, "all methods": {"on_each_atom's_sign": {"agree": 8, "disagree": 0}, "on_each_pair's_order": {"agree": 22, "disagree": 0, "too_close_to_tell": 6}}, "r²SCAN against HSE06": {"on_each_atom's_sign": {"agree": 8, "disagree": 0}, "on_each_pair's_order": {"agree": 23, "disagree": 0, "too_close_to_tell": 5}, "mean_difference": -0.0075, "mean_absolute_difference_as_percent_of_the_mean_size": 1.9, "mean_absolute_difference_in_changes_between_atoms_as_percent_of_their_mean_size": 6.3}, "PBEsol against HSE06": {"on_each_atom's_sign": {"agree": 8, "disagree": 0}, "on_each_pair's_order": {"agree": 22, "disagree": 0, "too_close_to_tell": 6}, "mean_difference": -0.045, "mean_absolute_difference_as_percent_of_the_mean_size": 6.6, "mean_absolute_difference_in_changes_between_atoms_as_percent_of_their_mean_size": 14.9}}, "median minutes for one hole on 32 CPUs, with each functional starting from the last one's orbitals": {"PBEsol": 8.9, "r²SCAN": 5.9, "HSE06": 63.1}, "run_times": ["single points of the ground state in VASP, in PBEsol, then r²SCAN, then HSE06, 3 runs (269 to 270 atoms): 4,134 to 8,385 s each on 32 vCPUs (AMD EPYC).", "single points with a core hole in VASP, in PBEsol, then r²SCAN, then HSE06, 21 runs (269 to 270 atoms): 3,578 to 6,484 s each on 32 vCPUs (AMD EPYC, Intel Xeon)."]}